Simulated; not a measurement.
{"formula": "Gd3TaO7", "space_group": "Pnma", "property": "altermagnetism and spin splitting", "method": {"name": "r²SCAN", "program": "dft", "known_error": "Its classing of a given order agreed with a second analysis for all 137 antiferromagnets in our tests, and r²SCAN overstated the largest splitting by 40% in the one metal that we set against photoemission (Yang et al., arXiv:2405.12575)."}, "notes": ["These values belong to the calculated collinear order, which may well not be the real one, and another order would have others.", "The remaining notes are on the crystal's structure and ground state.", "In a wide-gap oxide of Ti, V, Nb, Ta, Mo or W, the gap in r²SCAN is typically 0 to 15% below the measured edge of absorption, by our tests.", "r²SCAN can choose the wrong magnetic order, or give one to a crystal that really has none."], "caution": "Some of these results are doubtful; see the notes after them.", "values": {"is_altermagnet": true, "largest_spin_moment_within_a_sphere_μB": 6.88, "wave_type": "d", "mean_splitting_in_the_top_1_eV_of_filled_states_eV": 0.011, "mean_splitting_in_the_bottom_1_eV_of_empty_states_eV": 0.005, "largest_splitting_in_those_filled_states_eV": 0.081, "is_clearly_below_other_sorts_of_order": false, "best_other_order_less_best_altermagnet_meV_per_magnetic_atom": -0.2}, "structure": {"cell": {"a": 7.483, "b": 10.683, "c": 7.545}, "sites": [["Gd", "4c", 0.0131, 0.25, 0.2085], ["Gd", "8d", 0.2487, 0.0217, 0.5385], ["Ta", "4c", 0.0014, 0.25, 0.7495], ["O", "4c", 0.2477, 0.25, 0.6686], ["O", "8d", 0.0367, 0.1261, 0.9515], ["O", "8d", 0.0415, 0.6129, 0.4113], ["O", "8d", 0.2432, 0.617, 0.7703]], "relaxed_in": "r²SCAN", "starting_structure": "a calculated one from the Alexandria database"}, "ground_state": {"method": "r²SCAN", "program": "dft", "energy_above_hull_meV_per_atom": 6, "magnetic_order": "antiferromagnetic", "kind_of_order_is_decided_in_this_method": false}, "notes_on_the_results": {"notes": ["In the calculated order, spins are opposed in all of the Gd1–Gd2 pairs at 3.65 Å and in all of the Gd1–Gd1 pairs at 3.79 Å. An element's sites are numbered as they come in the structure. The real crystal's pattern can be another.", "It is an altermagnet, of d-wave type. No translation or inversion takes one spin's atoms to the other's, but a twofold screw rotation does. So the two spins' bands are split, with a sign that changes across two surfaces through Γ. Of the orders that were searched, the best that isn't an altermagnet lies within 0.5 meV per Gd of it, which is too close to rank. That compares the best order of each sort on the structure and k-points of the search's rougher runs, and so leaves out what each gains by relaxing. An order that alternates from cell to cell is no altermagnet. For each of the 7 distinct ways to double the cell, the one that is most like this order was also run, with no atom moved from this order's own relaxed structure. The lowest of those, which alternates across the (101) planes, lies within 0.5 meV per Gd of it, which is too close to rank. The energy that is given for the best other order counts the lowest of the doubled cells too.", "The splittings leave out spin–orbit coupling, and are between each band and the same band of the other spin at its k-point. A mean splitting is over a mesh of 251 k-points that is skewed to keep off the planes where symmetry allows no splitting. The largest splitting found in the top 1 eV of the filled states is 0.081 eV, between −0.83 and −0.75 eV from the valence top, at a point near k = (0.35, 0, 0.26). Bands are paired in order of energy, which understates a splitting where they cross. Here k is in the reciprocal axes of the conventional cell.", "The remaining notes are on the crystal's structure and ground state.", "The crystal lies 6 meV per atom above another structure of this formula, one from the Materials Project in space group C222_1.", "The magnetic order is undecided, since the lowest states are too close to rank with confidence.", "The gap depends on the order: in r²SCAN and on the same k-points, another state, with a net moment of 7.0 μB per formula unit, has a gap that is 0.17 eV narrower."]}, "run_times": {"this_property": ["r²SCAN single point with band energies (44 atoms, 72 k-points, bands at 125 k-points, spin-polarised): 2.5 min on 16 vCPUs (AMD EPYC).", "r²SCAN single point, 8 runs (spin-polarised): from 38 s (44 atoms, 32 k-points) to 2.4 min (88 atoms, 16 k-points) on 16 vCPUs (AMD EPYC), summing to 14 min.", "Together these used 4.3 vCPU-hours."]}}